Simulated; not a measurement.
{"formula": "C16H24Mn3N22O10", "space_group": "P-1", "property": "relaxed structure and formation energy", "method": {"name": "r²SCAN+rVV10", "program": "dft", "known_error": "On molecular and organic crystals with hydrogen in our tests, none with a Hubbard U, it put 14 formation energies 0.1 eV per atom below their measured enthalpies, and made volumes 5% too small, on average. Its competing phases and elements may have used any of our builds. Put on one zero, their energies agreed within 0.13 meV per atom in nine of ten, but about one magnetic run in fifty ended in another state."}, "notes": ["The hull is built from a list of measured and predicted phases of these elements, in the same method. Most of those were relaxed by a learned potential and then loosely by DFT, which in a few left the potential's cell as it was.", "In our tests the cohesive energies of 22 transition metals missed by 0.4 eV per atom on average, and a compound carries its elements' errors in proportion.", "The formation energy leaves out zero-point energy, which matters with so much hydrogen.", "An organic compound can lie far above the hull and still keep, since its bonds change only over high barriers.", "The groups are judged by their atoms' distances, and leave out bonds to metals.", "A label such as Mn1 counts that element's sites, in the structure's order.", "The formation energy is relative to antiferromagnetic δ-Mn (lower in r²SCAN+rVV10 than its usual form), graphite, O₂ molecules, N₂ molecules and H₂ molecules.", "Our list of phases has no other structure of this formula, so none was compared.", "r²SCAN makes azides too stable beside N₂. In our tests without dispersion, 11 metal azides all came out below their measured formation enthalpies (Gray and Waddington, 1956, Proc. R. Soc. Lond. A 235, 106), by 0.5 to 1.1 eV for each N₃ group. So an azide can seem stable though the real one would release energy by giving off N₂.", "Its gap is called direct or indirect in the zone of the magnetic cell, which is twice as large as the crystal's primitive cell and folds its bands.", "Without a U, the gap in r²SCAN+rVV10 of a compound with moments on an open d shell can be several times too narrow.", "r²SCAN+rVV10 can choose the wrong magnetic order, or give one to a crystal that really has none."], "caution": "Some of these results are doubtful; see the notes after them.", "structure": {"cell": {"a": 7.336, "b": 10.321, "c": 11.088, "alpha": 62.11, "beta": 79.85, "gamma": 83.97}, "sites": [["Mn", "1a", 0, 0, 0], ["Mn", "2i", 0.2007, 0.3502, 0.7556], ["C", "2i", 0.2071, 0.0384, 0.5957], ["C", "2i", 0.2025, 0.8399, 0.5289], ["C", "2i", 0.2462, 0.9829, 0.4947], ["C", "2i", 0.2548, 0.7878, 0.4332], ["C", "2i", 0.3317, 0.0712, 0.3623], ["C", "2i", 0.3484, 0.8766, 0.3052], ["C", "2i", 0.3588, 0.1264, 0.0198], ["C", "2i", 0.4667, 0.1142, 0.1311], ["O", "2i", 0.0943, 0.3042, 0.1447], ["O", "2i", 0.1695, 0.4943, 0.853], ["O", "2i", 0.2567, 0.0224, 0.0494], ["O", "2i", 0.3896, 0.2374, 0.9054], ["O", "2i", 0.4913, 0.3922, 0.2266], ["N", "1g", 0, 0.5, 0.5], ["N", "1h", 0.5, 0.5, 0.5], ["N", "2i", 0.0373, 0.7643, 0.0876], ["N", "2i", 0.0213, 0.484, 0.6087], ["N", "2i", 0.1194, 0.0467, 0.7835], ["N", "2i", 0.1198, 0.9612, 0.7246], ["N", "2i", 0.1571, 0.6872, 0.0647], ["N", "2i", 0.2032, 0.1702, 0.6947], ["N", "2i", 0.2598, 0.1686, 0.5751], ["N", "2i", 0.2687, 0.6113, 0.0418], ["N", "2i", 0.3802, 0.0168, 0.2714], ["N", "2i", 0.4512, 0.4556, 0.6188], ["H", "2i", 0.0242, 0.2186, 0.1666], ["H", "2i", 0.0695, 0.5688, 0.8465], ["H", "2i", 0.1289, 0.3558, 0.0446], ["H", "2i", 0.1305, 0.7698, 0.6301], ["H", "2i", 0.2258, 0.6771, 0.4585], ["H", "2i", 0.2882, 0.5409, 0.8386], ["H", "2i", 0.365, 0.1848, 0.326], ["H", "2i", 0.4002, 0.8395, 0.2289], ["H", "2i", 0.3963, 0.9313, 0.8877], ["H", "2i", 0.4128, 0.4611, 0.1598], ["H", "2i", 0.472, 0.4232, 0.2984], ["H", "2i", 0.4821, 0.2214, 0.1234]], "relaxed_in": "r²SCAN+rVV10", "before_relaxation": {"source": "a measured one from the Crystallography Open Database", "space_group": "P-1", "cell": {"a": 7.683, "b": 10.533, "c": 11.055, "alpha": 62.91, "beta": 80.35, "gamma": 85.29}, "sites": [["Mn", "1a", 0, 0, 0], ["Mn", "2i", 0.2045, 0.3441, 0.7567], ["C", "2i", 0.2114, 0.0344, 0.5965], ["C", "2i", 0.2106, 0.8392, 0.5269], ["C", "2i", 0.2506, 0.9789, 0.4941], ["C", "2i", 0.2607, 0.7881, 0.4323], ["C", "2i", 0.3315, 0.0647, 0.3632], ["C", "2i", 0.3482, 0.875, 0.3048], ["C", "2i", 0.3488, 0.1224, 0.0228], ["C", "2i", 0.4604, 0.1083, 0.1304], ["O", "2i", 0.0857, 0.307, 0.1502], ["O", "2i", 0.1833, 0.4944, 0.8475], ["O", "2i", 0.2447, 0.0242, 0.0538], ["O", "2i", 0.3795, 0.2289, 0.9098], ["O", "2i", 0.4775, 0.3911, 0.228], ["N", "1g", 0, 0.5, 0.5], ["N", "1h", 0.5, 0.5, 0.5], ["N", "2i", 0.0302, 0.7662, 0.0884], ["N", "2i", 0.0359, 0.4777, 0.6059], ["N", "2i", 0.125, 0.0437, 0.783], ["N", "2i", 0.1267, 0.9585, 0.7232], ["N", "2i", 0.1495, 0.6944, 0.0699], ["N", "2i", 0.2051, 0.1644, 0.6959], ["N", "2i", 0.262, 0.1616, 0.5757], ["N", "2i", 0.2618, 0.6236, 0.0498], ["N", "2i", 0.3784, 0.0123, 0.2718], ["N", "2i", 0.4465, 0.447, 0.6172], ["H", "2i", 0.0089, 0.2555, 0.1568], ["H", "2i", 0.0908, 0.5504, 0.8218], ["H", "2i", 0.0987, 0.3613, 0.0738], ["H", "2i", 0.1501, 0.7808, 0.6129], ["H", "2i", 0.2354, 0.6945, 0.4544], ["H", "2i", 0.2837, 0.5387, 0.8244], ["H", "2i", 0.3538, 0.1597, 0.3379], ["H", "2i", 0.3865, 0.8395, 0.2416], ["H", "2i", 0.4237, 0.9285, 0.8884], ["H", "2i", 0.4252, 0.4522, 0.148], ["H", "2i", 0.4659, 0.4124, 0.2956], ["H", "2i", 0.4756, 0.2019, 0.1238]]}}, "values": {"formation_energy_eV_per_atom": -0.308, "energy_above_hull_meV_per_atom": 265, "cohesive_energy_eV_per_atom": 4.62, "band_gap_eV": 1.17, "gap_is_direct": false, "least_direct_gap_eV": 1.21, "density_g_per_cm3": 1.93, "volume_Å3_per_atom": 9.74, "magnetic_order": "antiferromagnetic", "kind_of_order_is_decided_in_this_method": true, "net_moment_μB_per_formula_unit": 0.0, "covalent_groups_of_non_metals_per_formula_unit": {"C8H6N5O2": 2, "H2O": 6, "N3": 4}, "dimensions_of_bonding": 3, "is_polar": false, "nearest_neighbours_Å": {"O–H": 0.97, "C–H": 1.08, "N–N": 1.15, "C–O": 1.25, "C–N": 1.34, "C–C": 1.38, "Mn–O": 2.12, "Mn–N": 2.14}, "neighbours": {"Mn1": "2 O at 2.12 Å and 4 N (2 at 2.16 and 2 at 2.24 Å) [MnO₂N₄ octahedron, angles 84 to 96°]", "Mn2": "4 N at 2.14 to 2.25 Å and 2 O at 2.17 and 2.18 Å [MnN₄O₂ octahedron, angles 81 to 97°; 1 more N at 2.94 Å]", "C1": "2 N at 1.34 Å and 1 C at 1.46 Å", "C2 and C4": "1 H at 1.08 Å and 2 C at 1.38 to 1.40 Å (C–C–C 119 to 120°)", "C3": "3 C (1 at 1.39, 1 at 1.40 and 1 at 1.46 Å)", "C5 and C6": "1 H at 1.08 to 1.09 Å, 1 N at 1.35 Å and 1 C at 1.38 to 1.39 Å (N–C–C 120°)", "C7": "2 O at 1.25 Å (127° apart) and 1 C at 1.53 Å", "C8": "2 H at 1.09 Å (109° apart), 1 N at 1.47 Å and 1 C at 1.53 Å (N–C–C 113°)", "O1 and O5": "2 H at 0.97 to 0.98 Å (103 to 108° apart)", "O2": "2 H at 0.99 Å (107° apart) and 1 Mn at 2.18 Å", "O3 and O4": "1 C at 1.25 Å and 1 Mn at 2.12 to 2.17 Å (C–O–Mn 127 to 136°)", "N1, N2 and N7": "2 N at 1.15 to 1.20 Å (178 to 180° apart)", "N3": "1 N at 1.20 Å and 2 Mn at 2.16 and 2.22 Å", "N4 and N12": "1 N at 1.17 Å and 1 Mn at 2.14 to 2.18 Å (N–N–Mn 134 to 135°)", "N5 and N8": "2 N at 1.32 Å (110° apart) and 1 Mn at 2.24 to 2.25 Å", "N6 and N9": "1 N at 1.32 Å and 1 C at 1.34 Å (N–N–C 104°)", "N10": "1 N at 1.15 Å", "N11": "3 C (2 at 1.35 and 1 at 1.47 Å)", "H1 and H10": "1 O at 0.98 Å, facing 1 N at 1.86 to 1.97 Å (O–H···N 160 to 172°)", "H2 and H6": "1 O at 0.99 Å, facing 1 O at 1.71 to 1.72 Å (O–H···O 163 to 172°)", "H3": "1 O at 0.98 Å, facing 1 O at 1.92 Å (O–H···O 167°)", "H4, H5, H7, H8, H9 and H12": "1 C at 1.08 to 1.09 Å", "H11": "1 O at 0.97 Å, facing 1 N at 2.03 Å (O–H···N 150°)"}, "shortest_distances_of_other_pairs_Å": {"Mn–Mn": 3.62}, "lowest_mixture_of_other_formulas": [{"formula": "NH4CH2O2N", "space_group": "Ibam", "share_of_atoms": 0.44, "formation_energy_eV_per_atom": -0.731, "structure_is_from": "the Materials Project"}, {"formula": "C3H6N6", "space_group": "P2_1/c", "share_of_atoms": 0.2, "formation_energy_eV_per_atom": -0.23}, {"formula": "N2", "space_group": "P4_2/mnm", "share_of_atoms": 0.133, "formation_energy_eV_per_atom": -0.047, "structure_is_from": "the Materials Project"}, {"formula": "C", "share_of_atoms": 0.133}, {"formula": "Mn3O4", "space_group": "I4_1/amd", "share_of_atoms": 0.093, "formation_energy_eV_per_atom": -2.125}], "energy_above_that_mixture_meV_per_atom": 265}, "measured": ["The calculation began from the structure of COD 7018420 (Li et al., Dalton transactions, 2012, doi:10.1039/c2dt11966h)."], "notes_on_the_results": {"notes": ["DFT reaches this structure both by itself and after a learned potential has taken the relaxation's first steps. No distortion of lower symmetry was looked for, except any that an order of spins or orbitals brings, so the crystal may be unstable against one.", "Its volume ends 7% smaller than in the measured structure from which it began.", "Through its 2 O and 4 N, Mn1 shares corners with 2 Mn (Mn–N–Mn 112°). Through its 2 O and 4 N, Mn2 shares a corner with 1 Mn (Mn–N–Mn 112°). That count leaves out C."]}, "run_times": {"relaxation_and_ground_state": ["The learned potential PET-OMat, first guess at the structure, which DFT may not use (75 atoms): 44 s on 4 vCPUs (Intel Xeon).", "r²SCAN+rVV10 single point, 26 runs (spin-polarised): from 16 s (75 atoms, 12 k-points) to 73 s (75 atoms, 96 k-points) on 16 vCPUs (AMD EPYC), summing to 15 min.", "r²SCAN+rVV10 relaxation, 11 runs (spin-polarised): from 40 s (75 atoms, 36 k-points, 2 steps) to 3.0 min (75 atoms, 36 k-points, 15 steps) on 16 vCPUs (AMD EPYC), summing to 17 min.", "r²SCAN+rVV10 single point with band energies, 2 runs (150 atoms, 40 k-points, spin-polarised): 3.4 min (bands at 44 k-points) and 3.4 min (bands at 52 k-points) on 16 vCPUs (AMD EPYC).", "Together these used 10 vCPU-hours."]}}